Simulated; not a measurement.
{"title": "H₂O breaking the Ge–Ge chain bond of (*Ge)(*GeH)₂GeH, with a second H₂O as the proton's relay, on Ge(110), with one H on each top Ge atom", "sort": "cleavage of a chain bond", "process": "chemical etching, by neutral molecules or atoms in a vacuum, with no ions, light or solvent", "equation": "(*Ge)(*GeH)₂GeH + H₂O(g) + H₂O(g) → (*Ge)(*GeH)GeH(OH) + *GeH₂ + H₂O(g)", "notation": "A star marks an atom that is bound to the rest of the solid, a dot a dangling bond, and (g) one molecule or atom in the gas.", "surface": "Ge(110), with one H on each top Ge atom.", "molecules": ["H₂O, water"], "series": [{"series": "A molecule breaks one of a surface atom's bonds (the proton's relay: H₂O; the surface: Ge(110), with one H on each top Ge atom; the site: 1; the bond: to *GeH (a chain bond); the atom's end groups: H; the atom's bonds to the solid: 3)", "what_changes": "the etchant", "here": "H₂O"}, {"series": "A molecule breaks one of a surface atom's bonds (the etchant: H₂O; the surface: Ge(110), with one H on each top Ge atom; the site: 1; the bond: to *GeH (a chain bond); the atom's end groups: H; the atom's bonds to the solid: 3)", "what_changes": "the proton's relay", "here": "H₂O"}, {"series": "A molecule breaks one of a surface atom's bonds (the etchant: H₂O; the proton's relay: H₂O; the surface: Ge(110), with one H on each top Ge atom; the site: 1; the atom's end groups: H; the atom's bonds to the solid: 3; the kind of bond: one to the solid)", "what_changes": "the bond", "here": "to *GeH (a chain bond)"}, {"series": "A molecule breaks one of a surface atom's bonds (the etchant: H₂O; the proton's relay: H₂O; the surface: Ge(110), with one H on each top Ge atom; the site: 1; the bond: to *GeH (a chain bond); the atom's bonds to the solid: 3)", "what_changes": "the atom's end groups", "here": "H"}, {"series": "A molecule breaks one of a surface atom's bonds (the etchant: H₂O; the proton's relay: H₂O; the atom's end groups: H; the atom's bonds to the solid: 3; the kind of bond: one to the solid)", "what_changes": "the surface and its site, and where an atom has unlike bonds the one that breaks", "here": "Ge(110), with one H on each top Ge atom; site 1; (*Ge)(*GeH)₂GeH; bond to *GeH (a chain bond)"}], "method": {"slab": "The slab was cut from the bulk crystal, with 5 atomic layers and an H-capped back. The lowest layer and its H are held. For this record DFT relaxed all but the 24 held atoms of the slab's 84 (Ge₆₀H₂₄), in a periodic cell of 12.00 by 11.31 Å at 90° (1.36 nm²) that is 27.5 Å high. The cell's sides and the held atoms' places were set beforehand, with our DFT code, another plane-wave PAW code.", "dft": "Plane-wave PAW DFT in VASP 6.6.1, with a cutoff of 500 eV, a 2×2 mesh of k-points shifted from Γ by 0.5 and 0.5 of a step, Gaussian smearing of 0.01 eV and a dipole correction. Each gas is one molecule in a box, at the same cutoff. The PAW datasets are VASP's Ge_GW, Ge_d, H_GW and O_GW_new, whose projectors are applied in real space on slabs. Of an element's two, the one with the d shell as valence is for its atoms in the bonds that the search named, those that leave, those bound to N, O or F before the step, and a gas's. Structures were converged on r²SCAN+rVV10's own forces, to 0.03 eV/Å unless a doubt says otherwise, by our optimiser, in which a learned potential only chooses the next point. Each energy is then a single point from a fresh start, with its total moment held at a whole number. Where a closed shell on a slab had orbitals that polarise easily, or a narrow gap, a start with opposed moments was tried too, and a triplet if that won, if the gap was narrow or, in r²SCAN+rVV10, if one atom had filled and empty levels close together. A molecule with a small gap was tried at other total moments. Other methods began from r²SCAN+rVV10's moments, and on a slab kept an open shell's total. The lowest state is given, and that search can miss a lower one. The values in HSE06-D3(BJ), rev-vdW-DF2 and RPBE are such single points on r²SCAN+rVV10's structures, and not those methods' own minima or saddles. RPBE has no dispersion term, so can put a state that dispersion binds, as it does a large adsorbed molecule, far too high. Short launches in RPBE start each run, seed its spins, and print the charges of r²SCAN+rVV10's orbitals, which they then hold still. Their energies and forces, of which VASP can warn, aren't used. HSE06's exact exchange is on VASP's coarser grid (PRECFOCK = Fast), which by an estimate puts about 1% of such cases off by 0.02 to 0.05 eV, or over 10% of a small value.", "search": "Paths were searched with the potential PET-MAD (PET-MAD-S 1.6, learned from r²SCAN without spin), with D3(BJ) added. From 2 choices of reacting atoms it relaxed 202 poses with the bonds half made, tried to climb from 27 of them to saddles, and drove the bonds from 16 other starts, and found 8 paths, repeats included. 5 of the lowest paths were then tried in DFT. The record gives one that runs downhill from the gas if there is one, and otherwise the lowest, preferring those without side reactions. Each saddle has a negative curvature in DFT, and was followed down on both sides. A lower path, or another reaction altogether, may exist. Any barrier between the gas and the path's start wasn't searched for in DFT. Beside those counts, a second search from 36 new starts, with another learned potential, offered DFT two further paths. The path that is given came from it. The lowest product was also sought by a second search, from new starts.", "clusters": "A value “on a cluster” is the slab's in HSE06-D3(BJ), plus the named method's less HSE06-D3(BJ)'s on H18Ge6O2, which is cut from each structure around the reacting atoms, with H on its 10 cut bonds. A gas is its own cluster. Those runs are PySCF's, all-electron and scalar-relativistic (X2C), with density fitting and no counterpoise correction. The functionals are in x2c-TZVPPall with added diffuse functions, and the VV10 and rVV10 terms are evaluated on densities that were converged without them. Whatever the cluster leaves out, such as most of a molecule's binding by dispersion, stays the hybrid's. As a test of the cut, the change from r²SCAN+rVV10 to HSE06-D3(BJ) in the barrier differs by 0.01 eV between cluster and slab, or 1% of that value. In six steps of deposition, ωB97M-V's values on a cluster lay a mean 0.07 eV (6%) from its values on the whole slab in our DFT code, mostly binding more, and 0.19 eV (25%) for one adsorption.", "zero_point_terms": "They are harmonic, from the vibrations of 16 atoms at and around the reacting bonds, with all the others held. DFT's are from central differences of 0.03 Å, which soften the turning of an X–H, so that a free H₂'s or HF's reads up to about 200i cm⁻¹. "}, "known_errors": ["Where 17 saddles from the same search were set against experiments, mostly for small molecules on silicon and metals, r²SCAN+rVV10's energy from the gas was off by 0.38 eV on average (70% of their mean size), and too low in 16. Against seven measured activation energies of eliminations from silanes, halodisilanes and germanes in the gas, r²SCAN+rVV10 with zero-point terms was off by 0.18 eV on average (8%), and missed our mark on the changes between like reactions (0.28 eV off, or about 100% of their mean size). On those molecules ωB97M-V (7%) and CCSD(T) (5%) met our marks. The highest step of one atom's removal didn't predict the measured activation energies of eight whole etches of Si and SiO₂, and missed our mark. Three of those, all by halogens or their atoms, had a stage for which no path to a stable product was found, and the other five were off by 0.8 eV on average (about 80%). These checks, and any counts of repeated searches, are from calculations in our DFT code, another code. The quickest 26 of 28 steps that were searched afresh in both codes had the same sort of outcome, though in one a search found only a part of the path. Their r²SCAN+rVV10 barriers and other energies differed by a mean 0.018 eV (under 2%), and by at most 0.05 eV but for two reaction energies (0.13 and 0.28 eV), whose searches probably found different products. The other 2 weren't compared.", "In a random 44 steps with a whole barrier, a harder search from another seed moved that by a mean 0.04 eV (3%), and lowered no highest saddle by over 0.05 eV, but in two it found only a barrier 0.3 or 0.5 eV (5 or 48%) higher. Of eight with a partial or stray path, it lowered one by 1.05 eV (75% of those barriers' mean). Of 11 with no barrier, it gave a saddle in one. ", "Energies are electronic ones, extrapolated to no smearing, with no zero-point, thermal or entropy terms and no spin–orbit coupling. They hold for this slab and coverage, and the slab's size wasn't varied for this case."], "reacting_bonds": {"mechanism_searched": "The reacting Ge atom gains OH, and the Ge atom from which it parts gains H. The proton goes by way of a second H₂O, which takes it and gives up one of its own.", "site_and_mechanism": "by a relay", "bonds_to_form": ["Ge49–O85", "O88–H86", "Ge57–H89"], "bonds_to_break": ["O85–H86", "O88–H89", "Ge49–Ge57"]}, "outcome": "One saddle was found on the path.", "values": [{"quantity": "barrier", "definition": "The energy of the saddle less that of the path's start.", "eV": {"r²SCAN+rVV10": 1.97, "HSE06-D3(BJ)": 2.11, "rev-vdW-DF2": 1.9, "RPBE": 2.4, "ωB97M-V on a cluster": 2.23}, "agreement": "The slab's 3 methods with dispersion span 0.21 eV, or 11% of r²SCAN+rVV10's value.", "zero_point_term_to_add_eV": {"r²SCAN+rVV10": -0.06}}, {"quantity": "saddle's energy from the gas", "definition": "The energy of the saddle less that of the reactants apart. It's negative where the saddle lies below the gas's level.", "eV": {"r²SCAN+rVV10": 1.44, "HSE06-D3(BJ)": 1.62, "rev-vdW-DF2": 1.42, "RPBE": 2.31, "ωB97M-V on a cluster": 1.74}, "agreement": "The slab's 3 methods with dispersion agree on the sign, and span 0.20 eV, or 14% of r²SCAN+rVV10's value. RPBE, without dispersion, has the same sign as r²SCAN+rVV10.", "zero_point_term_to_add_eV": {"r²SCAN+rVV10": 0.05}}, {"quantity": "reverse barrier", "definition": "The energy of the saddle less that of the path's end.", "eV": {"r²SCAN+rVV10": 0.83, "HSE06-D3(BJ)": 0.87, "rev-vdW-DF2": 0.74, "RPBE": 0.94, "ωB97M-V on a cluster": 1.1}, "agreement": "The slab's 3 methods with dispersion span 0.13 eV, or 16% of r²SCAN+rVV10's value.", "zero_point_term_to_add_eV": {"r²SCAN+rVV10": -0.03}}, {"quantity": "adsorption energy", "definition": "The energy of the path's start less that of the reactants apart. It's negative where the gas binds, before it reacts. Only places near the reacting sites were searched.", "eV": {"r²SCAN+rVV10": -0.54, "HSE06-D3(BJ)": -0.49, "rev-vdW-DF2": -0.48, "RPBE": -0.08, "ωB97M-V on a cluster": -0.49}, "agreement": "The slab's 3 methods with dispersion agree on the sign, and span 0.06 eV, or 11% of r²SCAN+rVV10's value. RPBE, without dispersion, has the same sign as r²SCAN+rVV10.", "zero_point_term_to_add_eV": {"r²SCAN+rVV10": 0.11}}, {"quantity": "reaction energy", "definition": "The energy of the products apart less that of the reactants apart. It's negative where the step releases energy. The surface after was relaxed from this path's end, and may not be in its lowest form.", "eV": {"r²SCAN+rVV10": 0.95, "HSE06-D3(BJ)": 1.05, "rev-vdW-DF2": 1.0, "RPBE": 1.47, "ωB97M-V on a cluster": 0.97}, "agreement": "The slab's 3 methods with dispersion agree on the sign, and span 0.10 eV, or 11% of r²SCAN+rVV10's value. RPBE, without dispersion, has the same sign as r²SCAN+rVV10.", "zero_point_term_to_add_eV": {"r²SCAN+rVV10": 0.0}}, {"quantity": "reaction energy before anything leaves", "definition": "The energy of the path's end less that of the reactants apart.", "eV": {"r²SCAN+rVV10": 0.6, "HSE06-D3(BJ)": 0.75, "rev-vdW-DF2": 0.68, "RPBE": 1.38, "ωB97M-V on a cluster": 0.64}, "agreement": "The slab's 3 methods with dispersion agree on the sign, and span 0.15 eV, or 25% of r²SCAN+rVV10's value. RPBE, without dispersion, has the same sign as r²SCAN+rVV10.", "zero_point_term_to_add_eV": {"r²SCAN+rVV10": 0.08}}, {"quantity": "desorption energy of what leaves", "definition": "The energy of the products apart less that of the path's end. It includes the surface's relaxation afterwards, and no barrier to it was searched for.", "eV": {"r²SCAN+rVV10": 0.35, "HSE06-D3(BJ)": 0.31, "rev-vdW-DF2": 0.32, "RPBE": 0.09, "ωB97M-V on a cluster": 0.33}, "agreement": "The slab's 3 methods with dispersion agree on the sign, and span 0.04 eV, or 11% of r²SCAN+rVV10's value. RPBE, without dispersion, has the same sign as r²SCAN+rVV10.", "zero_point_term_to_add_eV": {"r²SCAN+rVV10": -0.07}}], "rate_constants": {"about": "log₁₀ of rates in s⁻¹ over one saddle at one site, by harmonic transition-state theory. Each takes its method's energies, and r²SCAN+rVV10's quantum vibrations of the atoms that the zero-point terms cover, with those under 50 cm⁻¹ raised to that. The spread is that of the methods with dispersion. It isn't the whole error, since tunnelling, other paths, anharmonic motion and the other atoms' entropy are left out. None is given where a barrier is too low for the theory, or from a molecule that the method binds by under 3kT. They haven't been checked against measurements, and aren't rates of growth or etching.", "tables": [{"of": "From the path's start over the saddle. The molecule can desorb instead, so this doesn't rank gases by how readily they react.", "rates": [{"celsius": 25, "log10_per_second": {"r²SCAN+rVV10": -22.3, "HSE06-D3(BJ)": -24.5, "rev-vdW-DF2": -21.1, "RPBE": null, "ωB97M-V on a cluster": -26.6}, "spread_in_decades": 5.5}, {"celsius": 250, "log10_per_second": {"r²SCAN+rVV10": -9.1, "HSE06-D3(BJ)": -10.4, "rev-vdW-DF2": -8.5, "RPBE": null, "ωB97M-V on a cluster": -11.6}, "spread_in_decades": 3.1}, {"celsius": 600, "log10_per_second": {"r²SCAN+rVV10": -2.3, "HSE06-D3(BJ)": -3.0, "rev-vdW-DF2": -1.9, "RPBE": null, "ωB97M-V on a cluster": -3.7}, "spread_in_decades": 1.8}]}, {"of": "Backwards from the path's end over the saddle. The molecule can desorb instead, so this doesn't rank gases by how readily they react.", "rates": [{"celsius": 25, "log10_per_second": {"r²SCAN+rVV10": -2.1, "HSE06-D3(BJ)": -2.8, "rev-vdW-DF2": -0.6, "RPBE": null, "ωB97M-V on a cluster": -6.7}, "spread_in_decades": 6.1}, {"celsius": 250, "log10_per_second": {"r²SCAN+rVV10": 3.4, "HSE06-D3(BJ)": 3.0, "rev-vdW-DF2": 4.2, "RPBE": null, "ωB97M-V on a cluster": 0.8}, "spread_in_decades": 3.4}, {"celsius": 600, "log10_per_second": {"r²SCAN+rVV10": 6.2, "HSE06-D3(BJ)": 6.0, "rev-vdW-DF2": 6.7, "RPBE": null, "ωB97M-V on a cluster": 4.6}, "spread_in_decades": 2.1}]}]}, "notes": ["A separate search over sites and conformers found no product of this equation alone that lies more than 0.05 eV below this path's."], "states": {"about": "All of these are r²SCAN+rVV10's, unless a key names another method. An atom's number is its place in the cell, and a bonded neighbour is any atom within about 1.3 times the sum of the covalent radii, which at a saddle can be a mere contact. Energies count from the surface before the step, with any arriving gas far away. An imaginary wavenumber is from DFT's curvature along a direction that the optimiser's model gave, so its size is roughly a lower limit. Stiff vibrations are the harmonic ones above 1300 cm⁻¹, of the atoms around the reacting bonds alone. A slab's gap and edges are those of the whole thin slab at its k-points, surface states and underside included, so they aren't the material's own. Those points omit Γ, so they can overstate even the slab's gap, and serve only to compare states. Where a molecule has no bound empty level, its LUMO is a state of its box. The dipole is the whole cell's, and is positive where its positive end is on top. Bader's charges are left out where their basins were doubtful, and on a slab with covalent bonds between like atoms, where their signs can mislead. Hirshfeld's are on another scale, and are usually several times smaller. ", "in_order": [{"state": "the surface before the step", "is": "a minimum", "lengths_Å": {"Ge49–Ge57": 2.43}, "stiff_vibrations_per_cm": [2039, 2040, 2044, 2064], "bonded_neighbours_Å": {"Ge49": "H73 1.54, Ge55 2.43, Ge57 2.43, Ge45 2.44", "Ge57": "H81 1.54, Ge49 2.43, Ge51 2.43, Ge40 2.44"}, "hirshfeld_charges_e": {"Ge49": 0.06, "Ge57": 0.06}, "gap_eV": {"r²SCAN+rVV10": 2.13, "HSE06-D3(BJ)": 2.47}, "band_edges_from_the_vacuum_eV": {"r²SCAN+rVV10": {"highest_filled": -4.97, "lowest_empty": -2.84}, "HSE06-D3(BJ)": {"highest_filled": -5.14, "lowest_empty": -2.67}}, "dipole_e_Å": -0.01}, {"state": "the first arriving gas", "is": "a molecule of H₂O", "lengths_Å": {"O85–H86": 0.96}, "stiff_vibrations_per_cm": [1629, 3778, 3882], "bonded_neighbours_Å": {"O85": "H86 0.96, H87 0.96", "H86": "O85 0.96"}, "hirshfeld_charges_e": {"O85": -0.31, "H86": 0.15}, "homo_lumo_gap_eV": {"r²SCAN+rVV10": 7.19, "HSE06-D3(BJ)": 7.95}}, {"state": "the second arriving gas", "is": "a molecule of H₂O", "lengths_Å": {"O88–H89": 0.96}, "stiff_vibrations_per_cm": [1629, 3778, 3882], "bonded_neighbours_Å": {"O88": "H89 0.96, H90 0.96", "H89": "O88 0.96"}, "hirshfeld_charges_e": {"O88": -0.31, "H89": 0.15}, "homo_lumo_gap_eV": {"r²SCAN+rVV10": 7.19, "HSE06-D3(BJ)": 7.95}}, {"state": "the path's start", "is": "a minimum", "energy_eV": -0.54, "lengths_Å": {"Ge49–O85": 3.55, "O88–H86": 1.88, "Ge57–H89": 3.33, "O85–H86": 0.97, "O88–H89": 0.97, "Ge49–Ge57": 2.43}, "bonded_neighbours_Å": {"Ge49": "H73 1.54, Ge57 2.43, Ge55 2.43, Ge45 2.44", "Ge57": "H81 1.54, Ge51 2.43, Ge49 2.43, Ge40 2.44", "O85": "H87 0.96, H86 0.97", "H86": "O85 0.97", "O88": "H90 0.96, H89 0.97", "H89": "O88 0.97"}, "hirshfeld_charges_e": {"Ge49": 0.06, "Ge57": 0.07, "O85": -0.3, "H86": 0.1, "O88": -0.25, "H89": 0.14}, "gap_eV": {"r²SCAN+rVV10": 2.12, "HSE06-D3(BJ)": 2.47}, "dipole_e_Å": 0.03}, {"state": "the saddle", "is": "a saddle", "energy_eV": 1.44, "lengths_Å": {"Ge49–O85": 1.88, "O88–H86": 1.09, "Ge57–H89": 1.95, "O85–H86": 1.39, "O88–H89": 1.14, "Ge49–Ge57": 3.71}, "angles_deg": {"H86–O85–Ge49": 106, "Ge57–Ge49–O85": 63, "O85–H86–O88": 163, "H89–O88–H86": 92, "O88–H89–Ge57": 163, "Ge49–Ge57–H89": 63}, "imaginary_wavenumber_per_cm": 544, "bonded_neighbours_Å": {"Ge49": "H73 1.54, O85 1.88, Ge45 2.44, Ge55 2.44", "Ge57": "H81 1.56, H89 1.95, Ge40 2.44, Ge51 2.47", "O85": "H87 0.97, Ge49 1.88", "H86": "O88 1.09", "O88": "H90 0.97, H86 1.09, H89 1.14", "H89": "O88 1.14, Ge57 1.95"}, "hirshfeld_charges_e": {"Ge49": 0.19, "Ge57": -0.04, "O85": -0.23, "H86": 0.12, "O88": -0.15, "H89": 0.06}, "gap_eV": {"r²SCAN+rVV10": 2.03, "HSE06-D3(BJ)": 2.38}, "dipole_e_Å": 0.09}, {"state": "the path's end", "is": "a minimum", "energy_eV": 0.6, "lengths_Å": {"Ge49–O85": 1.82, "O88–H86": 0.97, "Ge57–H89": 1.53, "O85–H86": 1.92, "O88–H89": 3.76, "Ge49–Ge57": 3.74}, "bonded_neighbours_Å": {"Ge49": "H73 1.53, O85 1.82, Ge55 2.44, Ge45 2.45", "Ge57": "H89 1.53, H81 1.54, Ge40 2.41, Ge51 2.43", "O85": "H87 0.96, Ge49 1.82", "H86": "O88 0.97", "O88": "H90 0.96, H86 0.97", "H89": "Ge57 1.53"}, "hirshfeld_charges_e": {"Ge49": 0.21, "Ge57": 0.1, "O85": -0.28, "H86": 0.11, "O88": -0.3, "H89": -0.06}, "gap_eV": {"r²SCAN+rVV10": 2.09, "HSE06-D3(BJ)": 2.44}, "dipole_e_Å": -0.12}, {"state": "the surface after the step", "is": "a minimum", "lengths_Å": {"Ge49–O85": 1.8, "Ge57–H89": 1.53, "Ge49–Ge57": 3.75}, "stiff_vibrations_per_cm": [2056, 2063, 2079, 2092, 2101, 3763], "bonded_neighbours_Å": {"Ge49": "H73 1.54, O85 1.80, Ge55 2.45, Ge45 2.46", "Ge57": "H89 1.53, H81 1.54, Ge40 2.41, Ge51 2.43", "O85": "H87 0.96, Ge49 1.80", "H89": "Ge57 1.53"}, "hirshfeld_charges_e": {"Ge49": 0.21, "Ge57": 0.1, "O85": -0.3, "H89": -0.06}, "gap_eV": {"r²SCAN+rVV10": 2.09, "HSE06-D3(BJ)": 2.44}, "band_edges_from_the_vacuum_eV": {"r²SCAN+rVV10": {"highest_filled": -5.16, "lowest_empty": -3.07}, "HSE06-D3(BJ)": {"highest_filled": -5.34, "lowest_empty": -2.9}}, "dipole_e_Å": -0.16}, {"state": "the leaving gas", "is": "a molecule of H₂O", "lengths_Å": {"O88–H86": 0.96}, "stiff_vibrations_per_cm": [1636, 3781, 3884], "bonded_neighbours_Å": {"H86": "O88 0.96", "O88": "H90 0.96, H86 0.96"}, "hirshfeld_charges_e": {"H86": 0.15, "O88": -0.31}, "homo_lumo_gap_eV": {"r²SCAN+rVV10": 7.19, "HSE06-D3(BJ)": 7.96}}]}, "structures": {"about": "Positions in Å of the reacting groups and the atoms that hold them, with the vacuum along +z. The minima and saddles are r²SCAN+rVV10's. The slab is periodic in its plane, so two bonded atoms may be printed a cell apart.", "the path's start": "Ge40 8.01 4.22 13.24; Ge45 6.01 0.01 13.24; Ge49 6.01 1.42 15.23; Ge51 10.01 1.41 15.22; Ge55 4.01 2.81 15.19; Ge57 8.02 2.79 15.22; H73 5.97 0.51 16.47; H81 8.04 3.75 16.43; O85 7.93 1.32 18.21; H86 7.28 2.01 18.43; H87 8.55 1.32 18.95; O88 6.08 3.45 18.50; H89 6.37 4.07 17.82; H90 5.16 3.27 18.28", "the saddle": "Ge40 8.04 4.23 13.27; Ge45 6.02 -0.10 13.20; Ge49 5.40 0.87 15.36; Ge51 9.89 1.50 15.20; Ge55 3.97 2.83 15.20; Ge57 8.21 3.29 15.51; H73 4.40 -0.13 15.95; H81 9.32 4.28 15.97; O85 6.58 0.72 16.82; H86 6.38 1.86 17.58; H87 7.50 0.82 16.53; O88 6.38 2.89 17.92; H89 6.98 3.24 17.02; H90 5.48 3.25 17.78", "the path's end": "Ge40 8.04 4.31 13.16; Ge45 6.00 -0.05 13.26; Ge49 5.40 0.86 15.45; Ge51 9.95 1.45 15.20; Ge55 3.98 2.84 15.29; Ge57 8.29 3.23 15.29; H73 4.36 -0.16 15.93; H81 8.90 4.26 16.26; O85 6.57 0.58 16.81; H86 5.33 1.15 18.16; H87 7.39 1.07 16.70; O88 4.48 1.55 18.42; H89 6.92 2.90 15.89; H90 4.03 0.87 18.92"}, "run_times": ["search for the step's paths with the learned potential PET-MAD and D3(BJ) (90 atoms): 3,317 s on 16 vCPUs (AMD EPYC).", "starts for a second search with the learned potential PET-MAD and D3(BJ) (90 atoms): 233 s on 8 vCPUs (AMD EPYC).", "searches for saddles and their ends with a learned potential, and not DFT (90 atoms): 140 s on one shared H100.", "single points on a second search's paths with the learned potential PET-MAD and D3(BJ) (90 atoms): 60 s on 4 vCPUs (AMD EPYC).", "search for the lowest product with the learned potential PET-MAD and D3(BJ), 2 runs (87 to 90 atoms): 321 to 351 s each on 16 vCPUs (AMD EPYC).", "first guesses at the step's saddles with the learned potential PET-MAD and D3(BJ) (87 atoms): 307 s on 16 vCPUs (AMD EPYC).", "relaxations with a learned potential, and not DFT (87 atoms): 47 s on one shared H100.", "checks of the proposed structures with the learned potential PET-MAD and D3(BJ) (87 atoms): 16 s on 8 vCPUs (AMD EPYC).", "single points of a molecule or a capped cluster in HSE06-D3(BJ), ωB97M-V, r²SCAN+rVV10, in a triple-zeta basis, in PySCF, 5 runs (20 to 26 atoms): 169 to 436 s each on 16 vCPUs (AMD EPYC, Intel Xeon).", "single points of a molecule or a capped cluster in HSE06-D3(BJ), ωB97M-V, r²SCAN+rVV10, in a triple-zeta basis, in PySCF, 2 runs (3 atoms): 10 to 12 s each on 8 vCPUs (AMD EPYC, Intel Xeon)."]}